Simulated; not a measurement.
{"material": "amorphous Fe₆₅Co₂₄B₁₁", "nominal_atomic_percent": {"B": 11.0, "Co": 24.0, "Fe": 65.0}, "how_its_cells_were_made": "The learned potential PET-OMat-S 1.0 cooled 4 melts of about 100 atoms (starting temperature 2400 to 2700 K) at 67 to 74 K/ps, with its pressure corrected to DFT's, to 45% of their starting temperature, and then to 300 K in a few ps. VASP, in r²SCAN at one k-point, with collinear spin from a ferromagnetic start, then relaxed each glass's atoms and volume at 0 K. So fast a quench leaves more disorder than a real glass has, and the composition may really crystallise or unmix.", "cell": "Number 4 of 4. One cell's values scatter about the glass's.", "atoms_in_the_cell": {"B": 11, "Co": 25, "Fe": 67}, "structure": {"method": "A learned potential's quench, relaxed in r²SCAN by VASP.", "cubic_cell_side_angstrom": 10.46, "positions_angstrom": {"B": [[3.3, 5.5, 7.03], [6.53, 6.85, 0.51], [0.97, 3.25, 5.99], [9.92, 6.04, 8.39], [9.45, 4.68, 1.0], [2.49, 7.02, 6.53], [3.0, 0.2, 9.76], [10.32, 2.87, 9.12], [2.94, 0.35, 2.33], [4.62, 5.41, 3.38], [5.64, 8.71, 7.02]], "Co": [[8.61, 9.55, 9.39], [0.12, 2.9, 0.72], [9.14, 0.04, 4.47], [3.44, 3.95, 2.35], [5.75, 2.51, 4.86], [4.19, 7.45, 2.67], [2.5, 3.93, 0.23], [7.79, 4.24, 3.91], [6.02, 5.26, 4.91], [1.42, 10.3, 3.55], [10.2, 8.71, 2.91], [6.55, 2.94, 8.47], [1.15, 10.3, 5.96], [4.67, 7.55, 10.41], [8.46, 3.68, 9.82], [6.18, 5.36, 9.41], [1.76, 5.24, 5.73], [3.55, 8.91, 6.21], [5.94, 3.18, 0.36], [6.44, 6.72, 6.76], [7.33, 1.1, 6.05], [0.62, 1.84, 7.45], [9.87, 4.54, 5.1], [6.51, 10.4, 4.0], [7.32, 1.27, 10.14]], "Fe": [[0.19, 6.93, 1.15], [9.84, 3.43, 2.99], [5.12, 0.06, 5.94], [8.62, 1.93, 8.12], [4.25, 7.23, 7.79], [8.11, 2.59, 1.47], [4.24, 3.25, 9.22], [8.05, 5.23, 7.82], [3.67, 1.81, 0.89], [8.78, 7.79, 7.66], [8.02, 8.37, 3.67], [5.84, 1.04, 1.86], [4.8, 2.23, 7.01], [2.97, 0.59, 7.67], [5.73, 8.12, 4.8], [10.35, 4.2, 7.55], [2.71, 1.84, 5.61], [7.9, 1.86, 3.72], [7.33, 4.99, 1.21], [9.29, 2.4, 5.88], [6.38, 9.56, 10.46], [3.88, 4.03, 5.05], [0.98, 4.8, 1.93], [1.6, 0.28, 0.81], [6.73, 10.39, 8.03], [8.24, 6.48, 5.2], [5.19, 4.69, 7.2], [10.24, 9.3, 0.67], [8.56, 6.27, 10.03], [7.51, 9.1, 6.01], [0.4, 4.92, 9.88], [10.05, 0.96, 2.29], [2.58, 5.94, 3.33], [2.33, 8.47, 9.95], [2.53, 6.32, 0.79], [8.97, 5.92, 2.65], [1.72, 2.17, 2.31], [1.82, 2.02, 9.55], [0.9, 10.24, 8.87], [8.18, 7.91, 1.23], [6.49, 6.46, 2.95], [6.63, 7.77, 8.87], [4.46, 9.42, 8.68], [2.51, 3.61, 7.56], [0.48, 1.7, 4.54], [1.67, 6.13, 8.26], [10.01, 8.54, 5.38], [4.04, 6.51, 5.23], [4.07, 9.75, 0.89], [9.42, 10.27, 7.14], [1.96, 8.01, 4.71], [1.66, 3.75, 4.03], [5.03, 1.07, 9.57], [0.12, 7.73, 9.3], [0.02, 6.55, 6.5], [1.43, 8.53, 7.37], [5.78, 3.61, 2.76], [3.93, 9.62, 3.73], [9.68, 1.07, 10.2], [4.0, 1.67, 3.55], [2.08, 8.49, 2.1], [0.3, 6.5, 3.94], [3.71, 5.5, 9.22], [7.33, 3.62, 6.23], [6.0, 8.83, 2.25], [4.86, 5.5, 1.15], [8.06, 10.32, 1.85]]}}, "density": {"method": "The volume that VASP's r²SCAN gave after the learned potential's quench.", "known_error": "Against 31 measured amorphous metals it was 3% high on average, and its root-mean-square error in a change was 9%.", "g_per_cm3": 7.74}}